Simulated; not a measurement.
{"material": "GaN with Lu on 25% of the cation sites, stress-free", "series": ["GaN with 12 X on cation sites, in a cell of 48 formula units, stress-free: the element X changes", "GaN with n Lu on cation sites, in a cell of 48 formula units, stress-free: the number n changes"], "method": "Plane-wave PAW DFT in our DFT code, with static nuclei, in a neutral periodic cell of 48 formula units, Ga36Lu12N48. Structures were searched with the learned potential PET-MAD, which also proposed the steps, and relaxed on r²SCAN+rVV10's forces at the k-point (¼, ¼, ¼). Values in r²SCAN, PBEsol and LDA are each relaxed again in that functional, on its own lattice, and HSE06's are single points on the r²SCAN+rVV10 structures. Energies, gaps and charges are taken on four k-points that include Γ, after a search for lower electronic states, which also tries spin in the main method, and in the others if the gap is narrow. A gap is between the last filled and the first empty level there, a defect's included. The smooth cutoff is centred at 570 eV, or 510 eV in HSE06. The cell's size and c/a are free, and it keeps its hexagonal or cubic shape. The cations are in one fixed quasi-random arrangement. Coordinations are Hoppe's effective ones, with their weighted bond lengths. The layered structure is the wurtzite's own cell, relaxed with each column's mean buckling held at zero, so it needn't be a minimum. Rock salt and zinc blende have a quasi-random arrangement of their own. Two cells' levels are lined up by the mean electrostatic potential at their N atoms. There is no vibrational, surface or interface energy.", "known_errors": ["The checks against measurements give mean differences, for r²SCAN+rVV10 unless another method is named. Our marks were set beforehand. A value's is in brackets, and changes between compositions or stresses have to be within 50% of their size, with 80% going the right way.", "The lattice constant a, against AlScN and GaScN films: 0.8% off on 13 values (mark 1%); the changes are 31% off; 9 of 9 go the right way. This met our marks.", "The ratio c/a, against AlScN, AlBN, GaScN and ZnMgO films: 0.9% off on 20 values (mark 1.5%); the changes are 33% off; 12 of 12 go the right way. This met our marks.", "The HSE06 gap, against AlScN, AlBN, AlYN and ZnMgO films: 12% off on 13 values (mark 10%); the changes are 39% off; 7 of 8 go the right way. This missed our marks.", "The dopant's share past which rock salt is lower than wurtzite, against where it first appears in films: 33% off on 4 values (mark 25%). This missed our marks. It's 49% against 35 to 40% in AlScN, 37% against 58% in ZnMgO, and 19% against 30% in AlCrN.", "Other dopants weren't checked, nor the effects of vacancies or strain.", "VASP's r²SCAN+rVV10 differs by 1% on 7 energies (of 339 meV per formula unit on average).", "In undoped crystals, on 33 energies (of 350 meV per formula unit on average), the differences from the RPA are 3% for r²SCAN+rVV10, 5% for r²SCAN, 9% for PBEsol, 6% for LDA and 4% for HSE06.", "A doped cell's stress-free phases are searched twice, the second time harder. So a lower form may remain.", "Another quasi-random arrangement of the dopants changed 36 energies between phases by 5% on average, and 27 meV per formula unit at most."], "energy_over_the_wurtzite_phase_meV_per_formula_unit": {"layered hexagonal (held flat)": {"r²SCAN+rVV10": 297.6, "r²SCAN": 306.7, "PBEsol": 275.8, "LDA": 283.4, "HSE06": 305.9, "methods_agree_on_the_sign": "yes"}, "rock salt": {"r²SCAN+rVV10": 522.9, "r²SCAN": 576.8, "PBEsol": 493.1, "LDA": 498.0, "HSE06": 590.4, "methods_agree_on_the_sign": "yes"}, "zinc blende": {"r²SCAN+rVV10": 63.5, "r²SCAN": 63.1, "PBEsol": 57.2, "LDA": 57.4, "HSE06": 71.2, "methods_agree_on_the_sign": "yes"}}, "lowest_of_these": {"r²SCAN+rVV10": "wurtzite", "r²SCAN": "wurtzite", "PBEsol": "wurtzite", "LDA": "wurtzite", "HSE06": "wurtzite"}, "changes": {"from": "GaN, stress-free", "the layered hexagonal (held flat) phase's energy over the wurtzite phase's, in meV per formula unit": {"r²SCAN+rVV10": -192.6, "r²SCAN": -188.7, "PBEsol": -192.3, "LDA": -203.6, "HSE06": -183.8, "methods_agree_on_the_sign": "yes"}, "the rock salt phase's energy over the wurtzite phase's, in meV per formula unit": {"r²SCAN+rVV10": -368.4, "r²SCAN": -370.3, "PBEsol": -367.4, "LDA": -382.6, "HSE06": -364.7, "methods_agree_on_the_sign": "yes"}, "the zinc blende phase's energy over the wurtzite phase's, in meV per formula unit": {"r²SCAN+rVV10": 49.8, "r²SCAN": 49.1, "PBEsol": 45.6, "LDA": 46.6, "HSE06": 52.3, "methods_agree_on_the_sign": "yes"}, "the wurtzite phase's gap, in eV": {"r²SCAN+rVV10": 0.05, "r²SCAN": 0.06, "PBEsol": 0.09, "LDA": 0.07, "HSE06": -0.03, "methods_agree_on_the_sign": "too close to tell"}, "the wurtzite phase's last filled and first empty levels, in eV": {"HSE06": [-0.49, -0.52]}}, "phases": {"wurtzite": {"search": "PET-MAD relaxed 51 starts, of which 51 kept this phase, and r²SCAN+rVV10 refined 2.", "r²SCAN+rVV10": {"a_A": 3.312, "c_A": 5.242, "c_over_a": 1.583, "mean_u": 0.3846, "least_and_most_buckling_of_a_column_A": [0.38, 0.69], "volume_per_cation_site_A3": 24.9, "by_element": {"Ga": {"coordination": 4.0, "bond_A": 1.962, "bader_charge_e": 1.64}, "Lu": {"coordination": 4.0, "bond_A": 2.166, "bader_charge_e": 1.95}, "N": {"coordination": 3.8, "bond_A": 1.993, "bader_charge_e": -1.72}}}, "r²SCAN": {"a_A": 3.319, "c_A": 5.258}, "PBEsol": {"a_A": 3.314, "c_A": 5.249}, "LDA": {"a_A": 3.283, "c_A": 5.201}, "gap_eV": {"r²SCAN+rVV10": 2.42, "r²SCAN": 2.42, "PBEsol": 1.98, "LDA": 2.2, "HSE06": 3.23}}, "layered hexagonal (held flat)": {"r²SCAN+rVV10": {"a_A": 3.456, "c_A": 4.679, "c_over_a": 1.354, "mean_u": 0.5, "least_and_most_buckling_of_a_column_A": [0.0, 0.0], "volume_per_cation_site_A3": 24.2, "by_element": {"Ga": {"coordination": 3.7, "bond_A": 1.98, "bader_charge_e": 1.66}, "Lu": {"coordination": 4.7, "bond_A": 2.202, "bader_charge_e": 1.96}, "N": {"coordination": 3.8, "bond_A": 2.024, "bader_charge_e": -1.74}}}, "r²SCAN": {"a_A": 3.459, "c_A": 4.714}, "PBEsol": {"a_A": 3.461, "c_A": 4.674}, "LDA": {"a_A": 3.43, "c_A": 4.625}, "gap_eV": {"r²SCAN+rVV10": 1.52, "r²SCAN": 1.51, "PBEsol": 1.1, "LDA": 1.31, "HSE06": 2.32}, "last_filled_and_first_empty_levels'_shifts_from_the_wurtzite_phase_eV": {"HSE06": [0.83, -0.09]}}, "rock salt": {"search": "PET-MAD relaxed 51 starts, of which 51 kept this phase, and r²SCAN+rVV10 refined 2.", "r²SCAN+rVV10": {"a_A": 4.373, "volume_per_cation_site_A3": 20.9, "by_element": {"Ga": {"coordination": 5.6, "bond_A": 2.131, "bader_charge_e": 1.68}, "Lu": {"coordination": 5.9, "bond_A": 2.272, "bader_charge_e": 1.99}, "N": {"coordination": 5.6, "bond_A": 2.16, "bader_charge_e": -1.76}}}, "r²SCAN": {"a_A": 4.407}, "PBEsol": {"a_A": 4.376}, "LDA": {"a_A": 4.335}, "gap_eV": {"r²SCAN+rVV10": 1.68, "r²SCAN": 1.89, "PBEsol": 1.16, "LDA": 1.18, "HSE06": 2.49}, "last_filled_and_first_empty_levels'_shifts_from_the_wurtzite_phase_eV": {"HSE06": [0.56, -0.18]}}, "zinc blende": {"search": "PET-MAD relaxed 51 starts, of which 51 kept this phase, and r²SCAN+rVV10 refined 2.", "r²SCAN+rVV10": {"a_A": 4.64, "volume_per_cation_site_A3": 24.97, "by_element": {"Ga": {"coordination": 4.0, "bond_A": 1.965, "bader_charge_e": 1.62}, "Lu": {"coordination": 4.0, "bond_A": 2.154, "bader_charge_e": 1.93}, "N": {"coordination": 3.8, "bond_A": 1.995, "bader_charge_e": -1.7}}}, "r²SCAN": {"a_A": 4.651}, "PBEsol": {"a_A": 4.644}, "LDA": {"a_A": 4.6}, "gap_eV": {"r²SCAN+rVV10": 2.35, "r²SCAN": 2.35, "PBEsol": 1.9, "LDA": 2.11, "HSE06": 3.19}, "last_filled_and_first_empty_levels'_shifts_from_the_wurtzite_phase_eV": {"HSE06": [-0.12, -0.17]}}}, "r²SCAN+rVV10_structure_of_the_wurtzite_phase": {"cell_A": [[9.935, 0.0, 0.0], [0.0, 11.472, 0.0], [0.0, 0.0, 10.484]], "fractional_positions": {"Ga": "0.9993 0.0052 0.9982; 0.1610 0.2519 0.0016; 0.9983 0.1630 0.2507; 0.1609 0.4121 0.2465; 0.9918 0.0015 0.5024; 0.1498 0.2543 0.5008; 0.9932 0.1696 0.7512; 0.1568 0.4161 0.7528; 0.9990 0.4982 0.9970; 0.0022 0.6713 0.2542; 0.1529 0.9196 0.2588; 0.9930 0.4980 0.5041; 0.1533 0.7530 0.5062; 0.9884 0.6636 0.7459; 0.1575 0.9203 0.7464; 0.3286 0.1759 0.2647; 0.5053 0.4085 0.2588; 0.5116 0.2480 0.5001; 0.3325 0.4963 0.0077; 0.5016 0.7483 0.9953; 0.5102 0.9218 0.2581; 0.5127 0.7506 0.5062; 0.5048 0.9130 0.7451; 0.8364 0.2476 0.9984; 0.6712 0.1601 0.2597; 0.6761 0.9965 0.5046; 0.8341 0.2494 0.5049; 0.6770 0.1635 0.7462; 0.8388 0.4169 0.7534; 0.6664 0.5029 0.9977; 0.8373 0.7475 0.9978; 0.8395 0.9195 0.2534; 0.6790 0.5019 0.5068; 0.8342 0.7505 0.5023; 0.6788 0.6718 0.7527; 0.8417 0.9148 0.7476", "Lu": "0.1492 0.7513 0.9922; 0.3304 0.9998 0.0143; 0.5046 0.2557 0.0070; 0.3329 0.9951 0.4782; 0.3257 0.1633 0.7368; 0.5076 0.4179 0.7399; 0.3317 0.6728 0.2454; 0.3260 0.4938 0.4842; 0.3318 0.6697 0.7429; 0.6756 0.9933 0.9930; 0.8390 0.4125 0.2446; 0.6700 0.6719 0.2432", "N": "0.9995 0.0036 0.1880; 0.1614 0.2476 0.1913; 0.9944 0.1635 0.4387; 0.1392 0.4096 0.4306; 0.9969 0.0070 0.6885; 0.1429 0.2583 0.6859; 0.9988 0.1692 0.9395; 0.1646 0.4166 0.9428; 0.0159 0.5124 0.1822; 0.1535 0.7631 0.1967; 0.9959 0.6625 0.4426; 0.1412 0.9106 0.4422; 0.9982 0.5006 0.6913; 0.1437 0.7567 0.6950; 0.9785 0.6519 0.9292; 0.1551 0.9293 0.9312; 0.3308 0.0044 0.2309; 0.5025 0.2427 0.2143; 0.3285 0.1879 0.4537; 0.5218 0.4122 0.4484; 0.3324 0.9795 0.6877; 0.5167 0.2378 0.6855; 0.3229 0.1749 0.9436; 0.4994 0.4322 0.9436; 0.3349 0.4820 0.2028; 0.5003 0.7711 0.1797; 0.3321 0.6841 0.4581; 0.5245 0.9083 0.4417; 0.3163 0.4904 0.6868; 0.5213 0.7519 0.6902; 0.3373 0.6601 0.9570; 0.4967 0.9050 0.9293; 0.6716 0.0001 0.2008; 0.8327 0.2325 0.1856; 0.6734 0.1613 0.4462; 0.8333 0.4135 0.4510; 0.6743 0.9974 0.6944; 0.8340 0.2526 0.6914; 0.6802 0.1710 0.9305; 0.8330 0.4139 0.9459; 0.6545 0.4926 0.1833; 0.8508 0.7601 0.1847; 0.6721 0.6638 0.4489; 0.8353 0.9143 0.4412; 0.6894 0.5116 0.6929; 0.8356 0.7541 0.6879; 0.6700 0.6687 0.9449; 0.8549 0.9058 0.9327"}}, "run_times": ["one phase's search with PET-MAD, and its r²SCAN+rVV10 relaxations in our DFT code, 3 runs (96 atoms): 172 to 195 s each on 4 vCPUs (AMD EPYC).", "one phase's search with PET-MAD, and its r²SCAN+rVV10 relaxations in our DFT code, 3 runs (96 atoms): 148 to 182 s each on 8 vCPUs (AMD EPYC).", "one route's r²SCAN+rVV10 relaxations and elastic bands in our DFT code, with starts and steps from PET-MAD (96 atoms): 907 s on 4 vCPUs (AMD EPYC).", "r²SCAN+rVV10 single points in our DFT code, with a search for lower electronic states and Bader charges (96 atoms): 329 s on 16 vCPUs (AMD EPYC).", "the phases, bands and saddle relaxed again in r²SCAN, in our DFT code, with steps from PET-MAD (96 atoms): 725 s on 8 vCPUs (AMD EPYC).", "r²SCAN single points in our DFT code, with a search for lower electronic states (96 atoms): 103 s on 16 vCPUs (AMD EPYC).", "the phases, bands and saddle relaxed again in PBEsol, in our DFT code, with steps from PET-MAD (96 atoms): 483 s on 8 vCPUs (AMD EPYC).", "PBEsol single points in our DFT code, with a search for lower electronic states (96 atoms): 78 s on 16 vCPUs (AMD EPYC).", "the phases, bands and saddle relaxed again in LDA, in our DFT code, with steps from PET-MAD (96 atoms): 632 s on 8 vCPUs (AMD EPYC).", "LDA single points in our DFT code, with a search for lower electronic states (96 atoms): 78 s on 16 vCPUs (AMD EPYC).", "HSE06 single points in our DFT code, with a search for lower electronic states (96 atoms): 53 s on one H200."]}